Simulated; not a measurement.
{"formula": "C12H12FeN10O2", "space_group": "P2_1/c", "property": "refractive index and optical absorption", "method": {"name": "r²SCAN+rVV10 by independent particles, moved to HSE06's gap, without excitons, local fields, phonons or spin–orbit coupling", "program": "dft"}, "notes": ["The onsets rest on HSE06's gap, which is too narrow in such crystals, and leave out excitons, which lower a real edge and so take back much of that error, or reverse it. In our two tests, that gap lay 0.3 and 0.4 eV above the measured edge of absorption.", "Coordinates of k are in the reciprocal axes of the conventional cell."], "caution": "Some of these results are doubtful; see the notes after them.", "structure": {"cell": {"a": 7.883, "b": 12.343, "c": 6.983, "beta": 98.57}, "sites": [["Fe", "2a", 0, 0, 0], ["C", "4e", 0.0855, 0.2156, 0.959], ["C", "4e", 0.2264, 0.1596, 0.8934], ["C", "4e", 0.3148, -0.0101, 0.8108], ["C", "4e", 0.3681, 0.2089, 0.8346], ["C", "4e", 0.4571, 0.034, 0.7445], ["C", "4e", 0.4866, 0.1448, 0.759], ["O", "4e", 0.143, 0.0092, 0.2613], ["N", "4e", 0.0497, 0.1797, 0.4706], ["N", "4e", 0.0416, 0.6549, 0.4891], ["N", "4e", 0.1032, 0.677, 0.9679], ["N", "4e", 0.1587, 0.7245, 0.4434], ["N", "4e", 0.2007, 0.0506, 0.8869], ["H", "4e", 0.1088, 0.0692, 0.3429], ["H", "4e", 0.1387, 0.5578, 0.8389], ["H", "4e", 0.2913, 0.5965, 0.3068], ["H", "4e", 0.3815, 0.2039, 0.3461], ["H", "4e", 0.4011, 0.6808, 0.788], ["H", "4e", 0.4524, 0.4815, 0.8122]], "relaxed_in": "r²SCAN+rVV10", "starting_structure": "a measured one from the Crystallography Open Database"}, "values": {"refractive_index_at_long_wavelengths": 1.9, "electronic_permittivity": 3.6, "refractive_index_at_589_nm": 1.98, "refractive_index_at_589_nm_by_polarisation": {"at 32° from c": 1.55, "along b": 2.1, "at 23° from a": 2.24}, "birefringence_at_long_wavelengths": 0.567, "birefringence_at_589_nm": 0.687, "abbe_number": 10, "onset_of_direct_absorption_at_1_per_μm_eV": 2.95, "onset_above_band_gap_eV": 0.01, "onset_of_direct_absorption_at_10_per_μm_eV": 3.05, "direct_absorption_at_589_nm_per_μm": 0, "efficiency_of_an_ideal_solar_cell_0.5_μm_thick_by_direct_absorption_percent": 4.8}, "ground_state": {"method": "r²SCAN+rVV10", "program": "dft", "energy_above_hull_meV_per_atom": 229, "magnetic_order": "none"}, "notes_on_the_results": {"notes": ["The shift to HSE06's gap, of 1.46 eV, is probably set by d or f levels. It would then be false for the other transitions, and this spectrum far from the real one.", "Every transition is moved up by 1.46 eV, which makes the least direct gap 2.95 eV, as in HSE06. That is also its band gap, to within 0.02 eV.", "The transition across r²SCAN+rVV10's least direct gap, at a point near k = (0.11, 0, −0.41), is weak: its Kane energy 2|p|²/m is 0.02 eV, as a mean over polarisations. That is summed over the 2 transitions within about 0.03 eV of the lowest. The first transition at that point whose mean Kane energy is 1 eV or more lies 2.40 eV higher.", "Some polarisation reaches 1 per μm at 2.95 eV, and at 3.37 eV all of them do, a spread of 0.42 eV. The first polarisation lies at 26° from a and the last at 31° from c, 87° apart. In between, the strongest absorption falls back to 0.70 per μm, at 3.20 eV.", "Up to 10 eV, the mean ε₂, smoothed by 0.1 eV, has 6 peaks, of which the lowest in energy and the most prominent are 3.3 at 3.4 eV, 5.2 at 5.5 eV, 2.8 at 6.2 eV and 3.8 at 7.0 eV.", "Sunlight (AM1.5G) offers 2.2 mA/cm² above the band gap of 2.94 eV, of which a film 500 nm thick on a mirror, with no reflection at its front, absorbs 2.0. With only the radiative loss of a perfect absorber with that gap, a film's efficiency would be 4.8%.", "If this gap lies between the filled and the empty d levels of Fe, HSE06 may overstate it, since in pyrite it sets such levels over 1 eV farther apart than GW does (Zhang and Jiang, 2021, Front. Chem. 9, 747972). The onsets would then be too high, and the index too low.", "The remaining notes are on the crystal's structure and ground state.", "Its volume ends 12% smaller than in the measured structure from which it began. The calculation leaves out thermal and zero-point expansion.", "An atom of Fe has a shortest bond of 1.94 Å, against 2.14 in the starting structure. So it may have ended in a lower spin state than the real crystal's, and then the structure, moments and gap aren't the real one's.", "In our tests on crystals of molecules, so narrow a gap in r²SCAN+rVV10 was typically 40 to 50% narrower than HSE06's."], "on_the_method": {"known_error": "In our test on pyrite, in which so large a shift was set by d levels, this method put the edge of absorption over 1 eV too high."}}, "run_times": {"this_property": ["HSE06 single point with band energies (74 atoms, 24 k-points, bands at 7 k-points): 55 s on 32 vCPUs (Intel Xeon).", "r²SCAN+rVV10 single point with independent-particle optics (74 atoms, 36 k-points, 18-point k-mesh for the optics, 317 bands, k·p interpolation between the k-points): 87 s on 16 vCPUs (Intel Xeon).", "r²SCAN+rVV10 single point with independent-particle optics (74 atoms, 36 k-points, 1 k-point for the optics, 97 empty bands): 41 s on 16 vCPUs (Intel Xeon).", "Together these used 63 vCPU-minutes."]}}